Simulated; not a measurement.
{"formula": "La15YMg4", "space_group": "P4/mmm", "property": "Bader charges", "method": {"name": "r²SCAN, with Bader's analysis of the density", "program": "our DFT code", "known_error": "In our tests on over 100 crystals, our DFT code's and VASP's mean charges of an element differed by 0.01 e in the median, and by about 0.3 e at most, in perchlorates, where our DFT code's match a calculation with all the electrons."}, "notes": ["Sites are numbered by element in the order of the structure's list, and are given only where an element's atoms differ by 0.05 e or more.", "A Bader charge is not an oxidation state: in a salt it's usually smaller, and in an alloy it also counts how the atoms share the space.", "Our own script averages the atoms' charges, and gives any maximum of the density on a bond between two like atoms of a non-metal or metalloid to those atoms."], "caution": "Some of these results are doubtful; see the notes after them.", "structure": {"cell": {"a": 5.18, "c": 25.909}, "sites": [["La", "1a", 0, 0, 0], ["La", "2e", 0, 0.5, 0.5], ["La", "2g", 0, 0, 0.205], ["La", "2g", 0, 0, 0.4015], ["La", "4i", 0, 0.5, 0.1038], ["La", "4i", 0, 0.5, 0.3029], ["Y", "1c", 0.5, 0.5, 0], ["Mg", "2h", 0.5, 0.5, 0.2041], ["Mg", "2h", 0.5, 0.5, 0.4014]], "relaxed_in": "r²SCAN", "starting_structure": "a calculated one from the Alexandria database"}, "values": {"mean_charges_e": null}, "ground_state": {"method": "r²SCAN", "program": "our DFT code", "energy_above_hull_meV_per_atom": 35, "magnetic_order": "antiferromagnetic"}, "notes_on_the_results": {"notes": ["A run for this analysis departs from the ground state's: a moment differs by 0.21 μB. So one of the two isn't converged, or they are in different states. For that reason its figures, which follow, don't count as the crystal's values.", "Bader charges, in e, as each element's mean: La +0.14, Y +0.13 and Mg −0.57.", "Where an element's atoms differ, their charges by site are: La1 +0.03, La2 +0.20, La3 +0.15, La4 +0.18, La5 +0.07 and La6 +0.20.", "The atoms' regions have mean volumes, in Å³, of: La 35.9, Y 32.8 and Mg 30.9.", "The remaining notes are on the crystal's structure and ground state.", "DFT often gives a metal weak moments that the real one lacks, so this one's may not be real."]}, "run_times": {"this_property": ["Our DFT code, r²SCAN single point with Bader charges, 2 runs (40 atoms, 200 k-points, spin-polarised): 17 to 21 min each on 16 vCPUs (Intel Xeon)."]}}